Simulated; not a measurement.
{"formula": "Tl2Bi2USe6", "space_group": "C2/m", "property": "effective masses", "method": {"name": "r²SCAN+rVV10 without spin–orbit coupling or phonons, as the bare bands' conductivity masses, averaged over each edge's carriers at 300 K", "program": "The DFT code and BoltzTraP2 26.3.1"}, "notes": ["A carrier's mass is the harmonic mean over directions.", "The distance to the next band is the least at one k-point, among the states within 0.1 eV of the edge.", "The moments are held in their order, which a real crystal may have lost at 300 K. Another order, even of nearly the same energy, can halve or double a heavy mass.", "In reality an actinide's 5f bands are much changed by spin–orbit coupling and by correlation, which are left out, so the figures for any edge that is made of them are only a rough guide.", "The remaining notes are on the crystal's structure and ground state.", "A partly filled 5f shell has several states in r²SCAN, and a calculation can end in one that is up to 0.1 eV per atom above the lowest, with another gap and another ranking of the magnetic orders.", "The ground state's moments on uranium are the spins alone, without the orbital moments that spin–orbit coupling brings. The real moments on uranium, and their order, may be quite different, or they may vanish.", "r²SCAN puts the filled 5f levels of uranium too high and the empty ones too low, so the real gap may be much wider than r²SCAN's.", "The ground state's band edges weren't searched for again with spin–orbit coupling, so its gap with that may be too wide. The ground state's two gaps alone don't show whether spin–orbit coupling has inverted the bands.", "With spin–orbit coupling a gap in r²SCAN+rVV10 is usually too narrow, unless the bands are inverted, so it needn't be nearer the real one than the gap without.", "r²SCAN+rVV10 can choose the wrong magnetic order, or give one to a crystal that really has none."], "caution": "Some of these results are doubtful; see the notes after them.", "values": {"electron_mass_mₑ": 8.5, "electron_masses_by_direction_mₑ": {"at 11° from [101]": 5.6, "along b": 9.9, "at 5° from [10−1]": 14}, "electron_density_of_states_mass_mₑ": 5.5, "effective_density_of_conduction_states_at_300_K_per_cm3": 3.2e+20, "distance_to_the_next_conduction_band_of_its_spin_eV": 0.0, "hole_mass_mₑ": 5.5, "hole_masses_by_direction_mₑ": {"at 18° from a": 2.3, "at 18° from the normal to the ab plane": 15, "along b": 22}, "hole_density_of_states_mass_mₑ": 5.1, "effective_density_of_valence_states_at_300_K_per_cm3": 2.9e+20, "distance_to_the_next_valence_band_of_its_spin_eV": 0.0}, "structure": {"cell": {"a": 7.277, "b": 12.606, "c": 7.983, "beta": 108.11}, "sites": [["Tl", "4g", 0, 0.1683, 0], ["Bi", "4h", 0, 0.3309, 0.5], ["U", "2c", 0, 0, 0.5], ["Se", "4i", 0.2519, 0, 0.2886], ["Se", "8j", 0.2362, 0.1611, 0.7134]], "relaxed_in": "r²SCAN+rVV10", "starting_structure": "a calculated one from the Alexandria database"}, "ground_state": {"method": "r²SCAN+rVV10", "program": "dft", "energy_above_hull_meV_per_atom": 20, "magnetic_order": "antiferromagnetic"}, "notes_on_the_results": {"notes": ["Spin–orbit coupling, which is left out, takes much of r²SCAN+rVV10's gap, so the real masses may be far from these, and even several times lighter.", "The gap of these bands, 0.91 eV, is well under HSE06's, 1.94, so their edges may be other states than the real ones, or have other shapes.", "The magnetic cell is twice as large as the crystal's primitive cell. That folds the bands, so the next band can be the same one, brought from another wavevector.", "The interpolation failed our checks on a uniform k-mesh of 90 points, so these masses are from one of 224, with any finer points near the band edges.", "The remaining notes are on the crystal's structure and ground state.", "The spins lie 7.3 Å or more apart and hardly couple, so they would be paramagnetic at all but the lowest temperatures."], "on_the_method": {"known_error": "We have no test on magnets or on bands as narrow as its electrons' and holes', whose masses depend strongly on the functional, and whose real carriers often hop as small polarons."}}, "run_times": {"this_property": ["r²SCAN+rVV10 single point with band energies, 11 runs (22 atoms, 60 k-points, spin-polarised): from 75 s (bands at 32 k-points) to 6.5 min (bands at 320 k-points) on 16 vCPUs (Intel Xeon), summing to 44 min.", "BoltzTraP2, band interpolation and Boltzmann transport, 2 runs (22 atoms, 14 bands): 4 s (272 irreducible k-points) and 11 s (1,119 irreducible k-points) on 4 vCPUs (AMD EPYC).", "Together these used 12 vCPU-hours."]}}